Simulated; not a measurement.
{"formula": "RhSiTe3", "space_group": "R-3", "property": "band gap under pressure", "method": {"name": "r²SCAN+rVV10, from cells of slightly less and more volume with the shape and atoms relaxed, at 0 K", "program": "dft", "known_error": "In our tests of r²SCAN on nine mostly stiff crystals without moments, the gap's dE/d ln V was on average 1.0 eV from the measured one and its dE/dP 7 meV per GPa, though a soft crystal's error per GPa can be many times that."}, "notes": ["Its molecules, chains or layers are only weakly bound to one another, so the modulus, and any slope per GPa, is rough.", "The slopes leave out spin–orbit coupling, which can change them.", "The remaining notes are on the crystal's structure and ground state.", "Without spin–orbit coupling, a narrow gap in r²SCAN+rVV10 of a compound of Sb, Te, Hg or Tl can be too wide as well as too narrow.", "With spin–orbit coupling a gap in r²SCAN+rVV10 is usually too narrow, so it needn't be nearer the real one than the gap without."], "values": {"gap_slope_with_pressure_meV_per_GPa": -288, "gap_slope_with_log_volume_eV": 7.38, "least_direct_gap_slope_with_log_volume_eV": 3.11, "hydrostatic_bulk_modulus_GPa": 25.7}, "structure": {"cell": {"a": 6.754, "c": 20.093}, "sites": [["Rh", "6c", 0, 0, 0.1654], ["Si", "6c", 0, 0, 0.4435], ["Te", "18f", 0.0039, 0.3718, 0.4196]], "relaxed_in": "r²SCAN+rVV10", "starting_structure": "a calculated one from the Alexandria database"}, "ground_state": {"method": "r²SCAN+rVV10", "program": "dft", "energy_above_hull_meV_per_atom": 31, "band_gap_eV": 0.53, "band_gap_with_spin_orbit_eV": 0.31, "magnetic_order": "none"}, "notes_on_the_results": {"notes": ["With 2% less and more volume (steps of 0.02 in ln V), and the shape and atoms relaxed, the pressure changes by +0.57 and −0.45 GPa, which is a bulk modulus of 25.7 GPa. Each 1% of volume changes a by 0.06% and c by 0.88%.", "The r²SCAN+rVV10 gap changes by −152 meV when squeezed and by +143 meV when stretched, so dE/d ln V is 7.38 eV and dE/dP is −287.5 meV per GPa.", "The least direct gap changes by −64 meV when squeezed and by +60 meV when stretched, so its dE/d ln V is 3.11 eV and its dE/dP is −121.1 meV per GPa."]}, "run_times": {"this_property": ["r²SCAN+rVV10 relaxation in a fixed cell, 5 runs (10 atoms, 196 k-points): from 11 s (3 steps) to 14 s (4 steps) on 16 vCPUs (AMD EPYC), summing to 63 s.", "r²SCAN+rVV10 single point with band energies, 3 runs (10 atoms, 98 k-points): from 7 s (bands at 39 k-points) to 8 s (bands at 40 k-points) on 16 vCPUs (AMD EPYC), summing to 23 s.", "Together these used 23 vCPU-minutes."]}}